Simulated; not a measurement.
{"formula": "GeSe", "space_group": "Fm-3m", "property": "phonon spectrum", "method": {"name": "harmonic phonons by finite displacements in r²SCAN", "program": "Our DFT code for the forces and phonopy 4.13 for the interpolation, with our own scripts for the force constants and sums", "known_error": "In our tests of r²SCAN, 11 of 136 crystals with a measured structure had an imaginary mode, and in 7 crystals whose lowest mode was at 20i to 73i cm⁻¹, VASP's lay within 9 cm⁻¹ of it."}, "notes": ["The force constants are from frozen waves at 6 distinct wavevectors, on a superlattice that is at least 11 Å across.", "The electrons are smeared by 0.15 eV, which weakens any anomaly that comes from the Fermi surface.", "The zone's boundary is listed only where a wave doubles the cell.", "The dispersion's lines are in the reciprocal axes of the conventional cell, and run from Γ up to the wave that doubles the primitive cell. A point with * is interpolated, which is least sure for the lowest branches, and can make a real mode imaginary.", "A negative frequency is an imaginary one.", "The remaining notes are on the crystal's structure and ground state.", "A real form can lie above another if it is made at high pressure or temperature. DFT can also misrank two forms, as r²SCAN puts rutile above anatase, and hcp Co above bcc."], "caution": "Some of these results are doubtful; see the notes after them.", "values": {"has_imaginary_modes": null, "highest_frequency_cm-1": 182, "optical_frequencies_at_gamma_cm-1": null, "frequencies_at_zone_boundary_cm-1": null, "dispersion_cm-1": null, "density_of_states": null, "mean_frequency_cm-1": null, "zero_point_energy_meV_per_atom": null, "vibrational_entropy_J_per_K_mol_atoms": null, "isochoric_heat_capacity_J_per_K_mol_atoms": null}, "structure": {"cell": {"a": 5.619}, "sites": [["Ge", "4a", 0, 0, 0], ["Se", "4b", 0.5, 0.5, 0.5]], "relaxed_in": "r²SCAN", "starting_structure": "a calculated one from the Materials Project"}, "ground_state": {"method": "r²SCAN", "program": "our DFT code", "energy_above_hull_meV_per_atom": 100, "magnetic_order": "none"}, "repeats": [{"of": "harmonic phonons", "report": ["Where the record gives no value, any figure that this repeat has for it isn't a value either.", "VASP repeated the harmonic phonons with r²SCAN, on our DFT code's structure, at all its wavevectors.", "Stability of the harmonic phonons in r²SCAN: not settled. The lowest mode is 113i cm⁻¹ at Γ. It has 52% of its kinetic energy on Ge and 48% on Se. This metal's bands cross so steeply that the k-mesh of its ground state shows a gap. In our test on such a metal, KMo₃Se₃, a strongly imaginary mode vanished with three times the k-points along its chains, so the lowest frequencies here don't count as values.", "At Γ the optical modes are at 113i (×3) cm⁻¹. The whole spectrum's top is 182 cm⁻¹.", "On the zone's boundary, where a wave doubles the cell, the lowest mode at each point is 72i cm⁻¹ at X and 92 cm⁻¹ at L.", "The following don't count as values, since they need every mode to be real, which is in doubt. With every imaginary mode, which is 14.9% of all, taken as a real one of the same size, the sums over the zone give a mean frequency of 94 cm⁻¹, a zero-point energy of 17.4 meV per atom, and at 298 K an entropy of 48.2 and a heat capacity of 24.4 J/(K·mol of atoms).", "For this check both codes moved the atoms by about 0.025 Å, and not the first run's 0.003, so our test by energy that the electrons kept their state is looser. VASP's energy at rest isn't tested, since the codes' energies can't be compared.", "VASP repeated the forces on our DFT code's structure."], "run_times": {"this_calculation": ["Our DFT code, r²SCAN single point, 8 runs: from 24 s (4 atoms, 3,456 k-points) to 1.8 min (8 atoms, 1,728 k-points) on 16 vCPUs (AMD EPYC), summing to 6.5 min.", "phonopy, phonon spectrum and thermal properties from given force constants (2 atoms): 2 s on 4 vCPUs (AMD EPYC)."]}}], "notes_on_the_results": {"notes": ["The imaginary modes weren't calculated again with more k-points, although too few can make one where the bands are steep.", "It isn't settled whether any mode is imaginary. The lowest calculated mode is 113i cm⁻¹ at Γ. It has 52% of its kinetic energy on Ge and 48% on Se.", "This metal's bands cross so steeply that the k-mesh of its ground state shows a gap. In our test on such a metal, KMo₃Se₃, a strongly imaginary mode vanished with three times the k-points along its chains, so only the highest frequency counts as a value.", "The sums over the modes don't count as values, since they need every mode to be real, which is in doubt. With every imaginary mode, which is 15.3% of all, taken as a real one of the same size, the sums over the zone give a mean frequency of 94 cm⁻¹, a zero-point energy of 17.5 meV per atom, and at 298 K an entropy of 48.1 and a heat capacity of 24.4 J/(K·mol of atoms).", "It's calculated as a metal, without LO–TO splitting, so if the real crystal has a gap, the top of each band of modes may be too low.", "The remaining notes are on the crystal's structure and ground state.", "Another structure of this formula, one from Alexandria in space group R-3m, whose strongest bonds, judged by their lengths, form layers, lies 97 meV per atom below the crystal.", "Another structure of this formula, a measured one (COD 1528768) in space group Pnma, whose strongest bonds, judged by their lengths, form layers, lies 64 meV per atom below the crystal.", "The ground state's bands, in r²SCAN, touch or overlap only slightly, and that functional can close a real gap."]}, "run_times": {"this_property": ["Our DFT code, r²SCAN single point (2 atoms, 6,912 k-points): 7 s on 4 vCPUs (AMD EPYC).", "Our DFT code, r²SCAN single point, 8 runs: from 24 s (4 atoms, 3,456 k-points) to 78 s (8 atoms, 1,728 k-points) on 16 vCPUs, summing to 6.7 min.", "phonopy, phonon spectrum and thermal properties from given force constants (2 atoms): 2 s on 4 vCPUs (AMD EPYC).", "phonopy, phonon density of states from given force constants (2 atoms): 2 s on 4 vCPUs (Intel Xeon).", "phonopy, phonon dispersion from given force constants (2 atoms): 2 s on 4 vCPUs (Intel Xeon).", "Together these used 1.8 vCPU-hours."]}}